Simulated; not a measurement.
{"formula": "Zr2SeS2", "space_group": "C2/m", "property": "electric field gradients and quadrupole couplings", "method": {"name": "r²SCAN", "program": "dft", "known_error": "In our tests on 74 crystals, 83 quadrupole couplings of various elements lay typically 10% from the measured ones, and within 25% four times in five, though small ones can be far off."}, "notes": ["The gradients are for atoms at rest. Vzz is the tensor's principal value of largest size. A coupling is the size of eQVzz/h, for the isotope's tabulated quadrupole moment Q (Stone, IAEA, INDC(NDS)-0833, 2021). A site's number counts its element's sites in the structure's order."], "caution": "Some of these results are doubtful; see the notes after them.", "values": {"sites": {"Zr1": {"Vzz_1e21_V_per_m2": 6.26, "asymmetry": 0.03, "isotope": "91Zr", "quadrupole_coupling_size_MHz": 26.6, "highest_NQR_line_MHz": 7.99}, "Zr2": {"Vzz_1e21_V_per_m2": 4.47, "asymmetry": 0.45, "isotope": "91Zr", "quadrupole_coupling_size_MHz": 19.0, "highest_NQR_line_MHz": 5.5}, "Zr3": {"Vzz_1e21_V_per_m2": -1.75, "asymmetry": 0.9, "isotope": "91Zr", "quadrupole_coupling_size_MHz": 7.43, "highest_NQR_line_MHz": 2.0}, "Se": {"Vzz_1e21_V_per_m2": 1.2, "asymmetry": 0.91}, "S": {"Vzz_1e21_V_per_m2": 0.7, "asymmetry": 0.9, "Vzz_axis": "towards a neighbouring Zr", "isotope": "33S", "quadrupole_coupling_size_MHz": 1.18, "highest_NQR_line_MHz": 0.664}}}, "structure": {"cell": {"a": 6.44, "b": 10.974, "c": 6.521, "beta": 111.01}, "sites": [["Zr", "2a", 0, 0, 0], ["Zr", "2d", 0, 0.5, 0.5], ["Zr", "4g", 0, 0.32, 0], ["Se", "4i", 0.2351, 0, 0.7379], ["S", "8j", 0.2406, 0.3328, 0.7466]], "relaxed_in": "r²SCAN", "starting_structure": "a calculated one, made by putting other elements into a structure from the Materials Project or the Crystallography Open Database and relaxing it with the learned potential PET-OMat"}, "ground_state": {"method": "r²SCAN", "program": "dft", "energy_above_hull_meV_per_atom": 11, "magnetic_order": "none"}, "notes_on_the_results": {"notes": ["By Löwdin's projections, S's p orbital along the axis of Vzz holds 1.55 electrons, and the two across it 1.55 each on average. These counts move charge from anions to cations, so they compare only between sites with like neighbours, and to about 0.03 electron. In our tests an imbalance of under 0.2 electron followed the gradient poorly.", "At Zr1, Zr2, Zr3 and Se, a coarser mesh of k-points may change the gradient by up to a quarter, or by 0.04 × 10²¹ V/m² where it is small.", "Where the asymmetry is near 1, Vzz's sign and axis say little."]}, "run_times": {"this_property": ["r²SCAN single point with electric field gradients, 2 runs (10 atoms): 19 s (864 k-points) and 32 s (2,028 k-points) on 16 vCPUs (AMD EPYC).", "r²SCAN single point (10 atoms, 448 k-points): 14 s on 16 vCPUs (AMD EPYC).", "Together these used 17 vCPU-minutes."]}}